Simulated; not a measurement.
{"formula": "TlCoF3", "space_group": "Pm-3m", "property": "orbital make-up of the electronic states", "method": {"name": "r²SCAN+U (U = 2.3 eV on Co), with Löwdin's projections of the states", "program": "our DFT code", "known_error": "In our tests on eleven compounds of Cr to Ni, VASP's U, which acts on other orbitals than our DFT code's, gave the d states 1 to 9 points more of the valence edge, in one made the lowest empty state another band's, and moved the d states' centre up by up to 0.4 eV and the anion's p down by up to 0.6 in the five where those were compared, while another choice of orbitals often changes a share by 10 to 60% of itself."}, "notes": ["Our DFT code projects the states on free atoms' orbitals, made orthogonal by Löwdin's method, and our own script averages over energy, so counts and shares are approximate.", "A shell's centre is the mean energy of the middle 80% of its filled states, over all its element's atoms, and its marks are the means around their 10% and 90% points. Its count includes its share of the bonds, so a formally empty shell has one too.", "What a shell has below the lowest energy that is counted, as in the 2s bands of N, O and F, is left out, so its count can be short.", "Energies are from the valence-band top, and states are counted down to −12 eV, or −17 for Tl 6s. A shell may have gaps between its marks, so its centre is a mean and needn't be a level. Weight in a distant band can pull a mark far out, and the centre too.", "The U lowers the filled states of the shell that it acts on and raises the empty ones, so these figures depend on its size.", "The shares of the highest filled and the lowest empty state are means over any states that are degenerate with them. Those within 0.3 eV can differ, since a flatter band nearby can outweigh that state.", "The rest of the states lies in shells that aren't named, such as most elements' outer s, or in no orbital, as between the atoms. Most metals' empty p shells aren't projected on, so their neighbours' counts and shares take in part of that weight.", "These states are calculated without spin–orbit coupling, which would split Tl 6p.", "The remaining notes are on the crystal's structure and ground state.", "In our tests on five chlorides and bromides, the gap in r²SCAN with a U was up to 1.5 eV too narrow. We have tested no fluoride, whose gap may be several eV too narrow.", "r²SCAN+U can choose the wrong magnetic order, or give one to a crystal that really has none."], "caution": "The crystal's structure or ground state is in some doubt; see the notes after the results.", "structure": {"cell": {"a": 4.136}, "sites": [["Tl", "1a", 0, 0, 0], ["Co", "1b", 0.5, 0.5, 0.5], ["F", "3c", 0, 0.5, 0.5]], "relaxed_in": "r²SCAN+U (U = 2.3 eV on Co)", "starting_structure": "a calculated one from the Materials Cloud three-dimensional crystals database, as copied in the data set Massive Atomic Diversity"}, "values": {"filled_shells": {"Tl 6s": {"electrons_per_atom": 1.9, "centre_eV": -2.17, "lower_mark_eV": -5.3, "upper_mark_eV": -0.5}, "Tl 6p": {"electrons_per_atom": 0.5, "centre_eV": -3.83, "lower_mark_eV": -5.1, "upper_mark_eV": -1.7}, "Co 3d": {"electrons_per_atom": 7.1, "centre_eV": -2.21, "lower_mark_eV": -5.3, "upper_mark_eV": -0.1}, "F 2p": {"electrons_per_atom": 5.7, "centre_eV": -3.56, "lower_mark_eV": -5.4, "upper_mark_eV": -1.6}}, "shares_within_0.3_eV_of_the_valence_band_top_percent": {"Co 3d": 76, "F 2p": 19, "Tl 6s": 5}, "shares_within_0.3_eV_of_the_conduction_band_bottom_percent": {"Co 3d": 94, "F 2p": 3, "Tl 6p": 2, "the rest": 1}, "shares_of_the_highest_filled_state_percent": {"Co 3d": 52, "F 2p": 29, "Tl 6s": 18, "the rest": 1}, "shares_of_the_lowest_empty_state_percent": {"Co 3d": 93, "Tl 6p": 3, "F 2p": 2, "the rest": 1}}, "ground_state": {"method": "r²SCAN+U", "program": "our DFT code", "energy_above_hull_meV_per_atom": 0, "magnetic_order": "antiferromagnetic"}, "notes_on_the_results": {"notes": ["The remaining notes are on the crystal's structure and ground state.", "The electrons with a U may settle in several states, and this is the lowest that a search found in this cell."]}, "run_times": {"this_property": ["Our DFT code, r²SCAN+U single point with density of states (10 atoms, 6×6×6 k-mesh, 12×12×12 k-mesh for the density of states, spin-polarised): 19 s on 16 vCPUs (AMD EPYC)."]}}